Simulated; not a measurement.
{"material": "amorphous Zn₀.₈Si₀.₂O₀.₇₃N₀.₃₁ on GaN", "family": "amorphous insulators on GaN and silicon carbide", "design": {"channel": "GaN", "host": "Zn", "guest": "Si", "share": 0.2, "nitrogen": 0.3}, "what": "one periodic stack of amorphous Zn₀.₈Si₀.₂O₀.₇₃N₀.₃₁ and GaN(0001), with two interfaces", "formula": "Ga120Zn60H18N146O60Si15", "method": "Quenched from the melt with the learned potential PET-MAD, and partly relaxed in r²SCAN with the channel's inner planes held. The barriers use this stack's line-up, HSE06 edges for the channel, and dielectric-dependent PBE0 edges for the vibrating glass. The channel is two mirrored halves, whose backs are capped with hydrogen and face each other across a gap.", "check_against_measurements": {"summary": "Barriers for holes were compared with 18 photoemission values from three groups, mostly of simple oxides on GaN. A change of insulator within one group's values was 0.63 eV off, against 1.03 eV for predicting no change, but among the metal oxides alone it was hardly better than predicting no change. Barriers for electrons failed the same check (1.6 eV off, no better than no change), and oxynitrides, the interface's own dipole and the other properties are unchecked.", "properties": {"barrier for holes": {"bar": "missed, with an error in a change of 0.63 eV, where 0.5 was allowed and predicting no change gives 1.03", "least_change_taken_as_resolved": "0.65 eV"}}, "failed": {"barrier for electrons": "an error in a change of 1.63 eV, against a bar of 0.50 and 1.60 for predicting no change"}}, "known_limit": "Against 12 measured cases on GaN and SiC, ten of this method's conduction edges were within about 0.8 eV, as often high as low. MgO's was about 3 eV too low, and that of an oxide of Al and Ti 1.5 eV too high. So a change in the barrier for electrons between insulators was no better than predicting none.", "caveats": ["By our own rule, a cell is partly crystallised if its cations' strongest Bragg peak is over half a perfect crystal's. Glassy ones have 0.15 to 0.4 of it, and some lie between.", "The hybrid's gaps of these glasses can miss those of real films by about 2 eV either way. Silica's is 9.9 eV against a measured 8.9 (Afanas'ev and Stesmans, 2000), and MgO's barriers on GaN are 2.3 eV for holes and 0.1 for electrons, against a measured 1.2 and 2.8 (Supardan and colleagues, 2019)."], "against_photoemission": "This very pair wasn't compared. In the check's ZnO on GaN, the barrier for holes is 0.71 eV below one group's measured value. Nitrogen moves the valence edge, and this design may miss by another amount.", "quench_ps": 14.4, "partly_crystallised": false, "strongest_bragg_peak_of_the_cations": 0.164, "barriers_ev": {"electrons": -0.207, "holes": 0.393}, "r2scan_gap_at_one_k_point_ev": 0.842, "largest_force_left_ev_angstrom": 0.114, "structure_from_learned_potential": {"lattice_angstrom": [[9.567, 5.524, 0.0], [-9.567, 5.524, 0.0], [0.0, 0.0, 51.299]], "sites_fractional": [["Ga", 0.9935, 0.4916, 0.5499], ["Ga", 0.1663, 0.8319, 0.5448], ["Ga", 0.0044, 0.9995, 0.549], ["Ga", 0.1652, 0.3306, 0.5499], ["Ga", 0.3293, 0.6692, 0.55], ["Ga", 0.3359, 0.1679, 0.5479], ["Ga", 0.4981, 0.4965, 0.5405], ["Ga", 0.6645, 0.8304, 0.5459], ["Ga", 0.5041, 0.0079, 0.5455], ["Ga", 0.6701, 0.3356, 0.5435], ["Ga", 0.8358, 0.6664, 0.5459], ["Ga", 0.8319, 0.1632, 0.5465], ["N", 0.1622, 0.6597, 0.535], ["N", 0.3339, 0.0009, 0.5337], ["N", 0.1688, 0.1684, 0.5355], ["N", 0.3316, 0.5013, 0.5363], ["N", 0.4977, 0.8341, 0.5355], ["N", 0.5004, 0.3327, 0.5326], ["N", 0.6658, 0.6639, 0.5339], ["N", 0.8341, 0.9955, 0.5346], ["N", 0.6698, 0.1682, 0.5329], ["N", 0.8366, 0.5013, 0.5337], ["N", 0.9998, 0.8338, 0.5339], ["N", 0.0017, 0.3312, 0.5353], ["Ga", 0.1655, 0.6648, 0.497], ["Ga", 0.3333, 0.0004, 0.4961], ["Ga", 0.1666, 0.1668, 0.4973], ["Ga", 0.3304, 0.5, 0.4965], ["Ga", 0.4989, 0.8331, 0.4968], ["Ga", 0.4994, 0.3314, 0.4949], ["Ga", 0.6682, 0.6677, 0.4954], ["Ga", 0.8346, 1.0, 0.4967], ["Ga", 0.6675, 0.1662, 0.4955], ["Ga", 0.8353, 0.5007, 0.496], ["Ga", 0.0003, 0.8345, 0.4962], ["Ga", 0.0005, 0.3336, 0.4971], ["N", 0.0, 0.5, 0.4838], ["N", 0.1667, 0.8333, 0.4838], ["N", 0.0, 0.0, 0.4838], ["N", 0.1667, 0.3333, 0.4838], ["N", 0.3333, 0.6667, 0.4838], ["N", 0.3333, 0.1667, 0.4838], ["N", 0.5, 0.5, 0.4838], ["N", 0.6667, 0.8333, 0.4838], ["N", 0.5, 0.0, 0.4838], ["N", 0.6667, 0.3333, 0.4838], ["N", 0.8333, 0.6667, 0.4838], ["N", 0.8333, 0.1667, 0.4838], ["Ga", 0.0, 0.5, 0.4457], ["Ga", 0.1667, 0.8333, 0.4457], ["Ga", 0.0, 0.0, 0.4457], ["Ga", 0.1667, 0.3333, 0.4457], ["Ga", 0.3333, 0.6667, 0.4457], ["Ga", 0.3333, 0.1667, 0.4457], ["Ga", 0.5, 0.5, 0.4457], ["Ga", 0.6667, 0.8333, 0.4457], ["Ga", 0.5, 0.0, 0.4457], ["Ga", 0.6667, 0.3333, 0.4457], ["Ga", 0.8333, 0.6667, 0.4457], ["Ga", 0.8333, 0.1667, 0.4457], ["N", 0.1667, 0.6667, 0.4332], ["N", 0.3333, 1.0, 0.4332], ["N", 0.1667, 0.1667, 0.4332], ["N", 0.3333, 0.5, 0.4332], ["N", 0.5, 0.8333, 0.4332], ["N", 0.5, 0.3333, 0.4332], ["N", 0.6667, 0.6667, 0.4332], ["N", 0.8333, 1.0, 0.4332], ["N", 0.6667, 0.1667, 0.4332], ["N", 0.8333, 0.5, 0.4332], ["N", 0.0, 0.8333, 0.4332], ["N", 1.0, 0.3333, 0.4332], ["Ga", 0.1667, 0.6667, 0.3951], ["Ga", 0.3333, 1.0, 0.3951], ["Ga", 0.1667, 0.1667, 0.3951], ["Ga", 0.3333, 0.5, 0.3951], ["Ga", 0.5, 0.8333, 0.3951], ["Ga", 0.5, 0.3333, 0.3951], ["Ga", 0.6667, 0.6667, 0.3951], ["Ga", 0.8333, 1.0, 0.3951], ["Ga", 0.6667, 0.1667, 0.3951], ["Ga", 0.8333, 0.5, 0.3951], ["Ga", 0.0, 0.8333, 0.3951], ["Ga", 1.0, 0.3333, 0.3951], ["N", 0.0, 0.5, 0.3826], ["N", 0.1667, 0.8333, 0.3826], ["N", 0.0, 0.0, 0.3826], ["N", 0.1667, 0.3333, 0.3826], ["N", 0.3333, 0.6667, 0.3826], ["N", 0.3333, 0.1667, 0.3826], ["N", 0.5, 0.5, 0.3826], ["N", 0.6667, 0.8333, 0.3826], ["N", 0.5, 0.0, 0.3826], ["N", 0.6667, 0.3333, 0.3826], ["N", 0.8333, 0.6667, 0.3826], ["N", 0.8333, 0.1667, 0.3826], ["Ga", 0.0, 0.5, 0.3444], ["Ga", 0.1667, 0.8333, 0.3444], ["Ga", 0.0, 0.0, 0.3444], ["Ga", 0.1667, 0.3333, 0.3444], ["Ga", 0.3333, 0.6667, 0.3444], ["Ga", 0.3333, 0.1667, 0.3444], ["Ga", 0.5, 0.5, 0.3444], ["Ga", 0.6667, 0.8333, 0.3444], ["Ga", 0.5, 0.0, 0.3444], ["Ga", 0.6667, 0.3333, 0.3444], ["Ga", 0.8333, 0.6667, 0.3444], ["Ga", 0.8333, 0.1667, 0.3444], ["N", 0.1667, 0.6667, 0.332], ["N", 0.3333, 1.0, 0.332], ["N", 0.1667, 0.1667, 0.332], ["N", 0.3333, 0.5, 0.332], ["N", 0.5, 0.8333, 0.332], ["N", 0.5, 0.3333, 0.332], ["N", 0.6667, 0.6667, 0.332], ["N", 0.8333, 1.0, 0.332], ["N", 0.6667, 0.1667, 0.332], ["N", 0.8333, 0.5, 0.332], ["N", 0.0, 0.8333, 0.332], ["N", 1.0, 0.3333, 0.332], ["H", 0.3333, 1.0, 0.3121], ["H", 0.1667, 0.1667, 0.3121], ["H", 0.3333, 0.5, 0.3121], ["H", 0.5, 0.8333, 0.3121], ["H", 0.6667, 0.6667, 0.3121], ["H", 0.6667, 0.1667, 0.3121], ["H", 0.8333, 0.5, 0.3121], ["H", 0.0, 0.8333, 0.3121], ["H", 1.0, 0.3333, 0.3121], ["Ga", 0.9983, 0.4974, 0.0008], ["Ga", 0.1701, 0.84, 0.9991], ["Ga", 0.999, 0.999, 0.0005], ["Ga", 0.1594, 0.3285, 0.0018], ["Ga", 0.3307, 0.6672, 0.9988], ["Ga", 0.3321, 0.1688, 0.9992], ["Ga", 0.4955, 0.4987, 0.0027], ["Ga", 0.6703, 0.8276, 0.9989], ["Ga", 0.5006, 0.9963, 0.0003], ["Ga", 0.6609, 0.3301, 0.9995], ["Ga", 0.8235, 0.6561, 0.0006], ["Ga", 0.8287, 0.1645, 0.0017], ["N", 0.1646, 0.6686, 0.0112], ["N", 0.3363, 0.0041, 0.0123], ["N", 0.1634, 0.1638, 0.0135], ["N", 0.3255, 0.4981, 0.0124], ["N", 0.5005, 0.8269, 0.0119], ["N", 0.4969, 0.3327, 0.0129], ["N", 0.6638, 0.6639, 0.0143], ["N", 0.8316, 0.998, 0.012], ["N", 0.6642, 0.1655, 0.0131], ["N", 0.8315, 0.4945, 0.0124], ["N", 0.9949, 0.828, 0.0108], ["N", 0.996, 0.3316, 0.0137], ["Ga", 0.167, 0.6674, 0.0501], ["Ga", 0.3343, 0.0012, 0.0504], ["Ga", 0.1668, 0.1663, 0.0511], ["Ga", 0.3323, 0.5004, 0.0507], ["Ga", 0.5004, 0.8322, 0.0501], ["Ga", 0.4996, 0.3327, 0.0507], ["Ga", 0.6666, 0.6671, 0.0514], ["Ga", 0.8328, 0.9993, 0.0505], ["Ga", 0.6661, 0.1667, 0.0508], ["Ga", 0.8327, 0.4988, 0.0506], ["Ga", 0.9994, 0.8324, 0.05], ["Ga", 0.9995, 0.3332, 0.0513], ["N", 0.0, 0.5, 0.0631], ["N", 0.1667, 0.8333, 0.0631], ["N", 0.0, 0.0, 0.0631], ["N", 0.1667, 0.3333, 0.0631], ["N", 0.3333, 0.6667, 0.0631], ["N", 0.3333, 0.1667, 0.0631], ["N", 0.5, 0.5, 0.0631], ["N", 0.6667, 0.8333, 0.0631], ["N", 0.5, 0.0, 0.0631], ["N", 0.6667, 0.3333, 0.0631], ["N", 0.8333, 0.6667, 0.0631], ["N", 0.8333, 0.1667, 0.0631], ["Ga", 0.0, 0.5, 0.1013], ["Ga", 0.1667, 0.8333, 0.1013], ["Ga", 0.0, 0.0, 0.1013], ["Ga", 0.1667, 0.3333, 0.1013], ["Ga", 0.3333, 0.6667, 0.1013], ["Ga", 0.3333, 0.1667, 0.1013], ["Ga", 0.5, 0.5, 0.1013], ["Ga", 0.6667, 0.8333, 0.1013], ["Ga", 0.5, 0.0, 0.1013], ["Ga", 0.6667, 0.3333, 0.1013], ["Ga", 0.8333, 0.6667, 0.1013], ["Ga", 0.8333, 0.1667, 0.1013], ["N", 0.1667, 0.6667, 0.1137], ["N", 0.3333, 1.0, 0.1137], ["N", 0.1667, 0.1667, 0.1137], ["N", 0.3333, 0.5, 0.1137], ["N", 0.5, 0.8333, 0.1137], ["N", 0.5, 0.3333, 0.1137], ["N", 0.6667, 0.6667, 0.1137], ["N", 0.8333, 1.0, 0.1137], ["N", 0.6667, 0.1667, 0.1137], ["N", 0.8333, 0.5, 0.1137], ["N", 0.0, 0.8333, 0.1137], ["N", 1.0, 0.3333, 0.1137], ["Ga", 0.1667, 0.6667, 0.1519], ["Ga", 0.3333, 1.0, 0.1519], ["Ga", 0.1667, 0.1667, 0.1519], ["Ga", 0.3333, 0.5, 0.1519], ["Ga", 0.5, 0.8333, 0.1519], ["Ga", 0.5, 0.3333, 0.1519], ["Ga", 0.6667, 0.6667, 0.1519], ["Ga", 0.8333, 1.0, 0.1519], ["Ga", 0.6667, 0.1667, 0.1519], ["Ga", 0.8333, 0.5, 0.1519], ["Ga", 0.0, 0.8333, 0.1519], ["Ga", 1.0, 0.3333, 0.1519], ["N", 0.0, 0.5, 0.1644], ["N", 0.1667, 0.8333, 0.1644], ["N", 0.0, 0.0, 0.1644], ["N", 0.1667, 0.3333, 0.1644], ["N", 0.3333, 0.6667, 0.1644], ["N", 0.3333, 0.1667, 0.1644], ["N", 0.5, 0.5, 0.1644], ["N", 0.6667, 0.8333, 0.1644], ["N", 0.5, 0.0, 0.1644], ["N", 0.6667, 0.3333, 0.1644], ["N", 0.8333, 0.6667, 0.1644], ["N", 0.8333, 0.1667, 0.1644], ["Ga", 0.0, 0.5, 0.2025], ["Ga", 0.1667, 0.8333, 0.2025], ["Ga", 0.0, 0.0, 0.2025], ["Ga", 0.1667, 0.3333, 0.2025], ["Ga", 0.3333, 0.6667, 0.2025], ["Ga", 0.3333, 0.1667, 0.2025], ["Ga", 0.5, 0.5, 0.2025], ["Ga", 0.6667, 0.8333, 0.2025], ["Ga", 0.5, 0.0, 0.2025], ["Ga", 0.6667, 0.3333, 0.2025], ["Ga", 0.8333, 0.6667, 0.2025], ["Ga", 0.8333, 0.1667, 0.2025], ["N", 0.1667, 0.6667, 0.215], ["N", 0.3333, 1.0, 0.215], ["N", 0.1667, 0.1667, 0.215], ["N", 0.3333, 0.5, 0.215], ["N", 0.5, 0.8333, 0.215], ["N", 0.5, 0.3333, 0.215], ["N", 0.6667, 0.6667, 0.215], ["N", 0.8333, 1.0, 0.215], ["N", 0.6667, 0.1667, 0.215], ["N", 0.8333, 0.5, 0.215], ["N", 0.0, 0.8333, 0.215], ["N", 1.0, 0.3333, 0.215], ["H", 0.3333, 1.0, 0.2349], ["H", 0.1667, 0.1667, 0.2349], ["H", 0.3333, 0.5, 0.2349], ["H", 0.5, 0.8333, 0.2349], ["H", 0.6667, 0.6667, 0.2349], ["H", 0.6667, 0.1667, 0.2349], ["H", 0.8333, 0.5, 0.2349], ["H", 0.0, 0.8333, 0.2349], ["H", 1.0, 0.3333, 0.2349], ["Zn", 0.7901, 0.9671, 0.8866], ["Zn", 0.3398, 0.486, 0.849], ["Zn", 0.0567, 0.6225, 0.799], ["Zn", 0.262, 0.1706, 0.6708], ["Si", 0.8189, 0.3047, 0.9039], ["O", 0.555, 0.6395, 0.671], ["O", 0.3904, 0.7467, 0.8235], ["N", 0.1471, 0.3604, 0.8585], ["N", 0.4644, 0.7972, 0.9168], ["Zn", 0.1808, 0.9128, 0.6444], ["O", 0.4065, 0.5172, 0.8135], ["O", 0.487, 0.5233, 0.9667], ["O", 0.5672, 0.2262, 0.6226], ["Zn", 0.8702, 0.694, 0.6493], ["Si", 0.6413, 0.6309, 0.9529], ["O", 0.3507, 0.9218, 0.8742], ["O", 0.2911, 0.5215, 0.7089], ["N", 0.1695, 0.7136, 0.9243], ["Zn", 0.2903, 0.5005, 0.6064], ["Zn", 0.9671, 0.3018, 0.601], ["O", 0.2275, 0.9787, 0.6841], ["O", 0.8423, 0.2346, 0.6974], ["Si", 0.4679, 0.9226, 0.6508], ["O", 0.6115, 0.739, 0.7318], ["N", 0.2708, 0.9846, 0.8244], ["Zn", 0.3715, 0.6168, 0.6727], ["O", 0.7846, 0.9759, 0.7795], ["Zn", 0.0972, 0.6022, 0.6478], ["O", 0.0948, 0.6878, 0.8566], ["Si", 0.5796, 0.2395, 0.654], ["N", 0.9411, 0.1966, 0.6351], ["Zn", 0.1842, 0.7659, 0.8888], ["Si", 0.1558, 0.1745, 0.9534], ["O", 0.2182, 0.5182, 0.646], ["Zn", 0.8324, 0.9857, 0.592], ["O", 0.8105, 0.1185, 0.8196], ["O", 0.5695, 0.8825, 0.6339], ["O", 0.6544, 0.3299, 0.5792], ["Zn", 0.1201, 0.6451, 0.5977], ["O", 0.0047, 0.7547, 0.731], ["Zn", 0.1796, 0.3143, 0.7183], ["Zn", 0.3504, 0.8793, 0.5953], ["Zn", 0.0975, 0.3257, 0.6573], ["Zn", 0.6943, 0.6781, 0.8472], ["Zn", 0.4138, 0.6337, 0.7361], ["O", 0.6802, 0.1587, 0.9125], ["Zn", 0.809, 0.4841, 0.6007], ["O", 0.7846, 0.4284, 0.713], ["Zn", 0.7087, 0.1174, 0.7881], ["O", 0.0021, 0.497, 0.6807], ["N", 0.1278, 0.2211, 0.6862], ["Zn", 0.3115, 0.4683, 0.9503], ["O", 0.1857, 0.537, 0.7985], ["Zn", 0.6309, 0.8122, 0.7663], ["Zn", 0.3678, 0.8366, 0.7719], ["Si", 0.939, 0.6333, 0.8418], ["N", 0.58, 0.0876, 0.6628], ["Zn", 0.1964, 0.1521, 0.5984], ["O", 0.9969, 0.4671, 0.9639], ["Si", 0.1357, 0.8396, 0.9379], ["N", 0.8097, 0.446, 0.9136], ["Zn", 0.0886, 0.9333, 0.8138], ["Zn", 0.6612, 0.4217, 0.9378], ["Zn", 0.1356, 0.5551, 0.7093], ["O", 0.9726, 0.7378, 0.8164], ["O", 0.3551, 0.9269, 0.6316], ["O", 0.6213, 0.2922, 0.9648], ["Si", 0.831, 0.9874, 0.8108], ["O", 0.9673, 0.7559, 0.941], ["N", 0.9176, 0.9501, 0.9053], ["Zn", 0.453, 0.0896, 0.8129], ["O", 0.4989, 0.0188, 0.7813], ["N", 0.4277, 0.6976, 0.7721], ["O", 0.2146, 0.8945, 0.965], ["O", 0.6189, 0.2173, 0.8286], ["Zn", 0.6832, 0.8196, 0.6541], ["Zn", 0.2783, 0.8218, 0.8376], ["O", 0.1675, 0.8299, 0.5808], ["Zn", 0.8716, 0.8765, 0.9403], ["Zn", 0.0444, 0.8729, 0.6967], ["O", 0.819, 0.1434, 0.5819], ["O", 0.2473, 0.7613, 0.7249], ["Zn", 0.1317, 0.4553, 0.7651], ["N", 0.8591, 0.7536, 0.6849], ["Si", 0.0899, 0.0393, 0.9027], ["O", 0.4872, 0.567, 0.6157], ["O", 0.5326, 0.9838, 0.966], ["O", 0.7212, 0.5403, 0.6288], ["N", 0.012, 0.997, 0.5866], ["Zn", 0.5719, 0.8589, 0.9476], ["N", 0.0457, 0.7256, 0.6319], ["Zn", 0.1504, 0.3799, 0.896], ["O", 0.5129, 0.6326, 0.864], ["N", 0.926, 0.4889, 0.8246], ["Zn", 0.5202, 0.9569, 0.8946], ["N", 0.9683, 0.4691, 0.5872], ["N", 0.6961, 0.8022, 0.9617], ["O", 0.5134, 0.0439, 0.7212], ["O", 0.8351, 0.6619, 0.5817], ["O", 0.7322, 0.8392, 0.8249], ["Si", 0.3055, 0.6797, 0.9297], ["N", 0.0434, 0.5312, 0.7439], ["N", 0.1299, 0.3115, 0.9633], ["N", 0.3699, 0.197, 0.5838], ["O", 0.3217, 0.6601, 0.9621], ["Si", 0.358, 0.62, 0.8018], ["N", 0.2856, 0.5268, 0.9162], ["O", 0.1652, 0.7725, 0.7733], ["O", 0.3922, 0.8122, 0.6748], ["Zn", 0.5013, 0.7525, 0.604], ["O", 0.3025, 0.2029, 0.9649], ["Zn", 0.7562, 0.1269, 0.6454], ["O", 0.1708, 0.9573, 0.9145], ["Zn", 0.9654, 0.5733, 0.9341], ["O", 0.4709, 0.2899, 0.6639], ["O", 0.8249, 0.8437, 0.63], ["N", 0.7208, 0.2852, 0.7716], ["Zn", 0.0084, 0.4077, 0.8467], ["Zn", 0.7605, 0.5772, 0.8955], ["O", 0.5081, 0.0498, 0.5818], ["Zn", 0.5713, 0.1529, 0.7507], ["Zn", 0.544, 0.4919, 0.6465], ["Si", 0.5155, 0.1984, 0.5925], ["Si", 0.1102, 0.7101, 0.744], ["Zn", 0.005, 0.824, 0.5986], ["Zn", 0.8425, 0.6174, 0.7089], ["Zn", 0.552, 0.8153, 0.8472], ["Zn", 0.6526, 0.0594, 0.6981], ["Zn", 0.0743, 0.1727, 0.7823], ["O", 0.8427, 0.1884, 0.9649], ["N", 0.0151, 0.061, 0.812], ["Zn", 0.6496, 0.153, 0.9493], ["Zn", 0.4924, 0.63, 0.9033], ["N", 0.8117, 0.6216, 0.8607], ["O", 0.1511, 0.0892, 0.8729], ["O", 0.1576, 0.1833, 0.9212], ["Zn", 0.9315, 0.1033, 0.6873], ["Zn", 0.0903, 0.18, 0.8445], ["Zn", 0.3468, 0.9222, 0.7023], ["Zn", 0.7077, 0.146, 0.851], ["N", 0.6291, 0.5839, 0.9209], ["Zn", 0.6933, 0.6684, 0.604], ["N", 0.3195, 0.6821, 0.5875], ["Zn", 0.8526, 0.4019, 0.7484], ["Zn", 0.9801, 0.0405, 0.6318], ["O", 0.1358, 0.2916, 0.7549], ["O", 0.8555, 0.2983, 0.8735], ["O", 0.1708, 0.083, 0.6369], ["O", 0.1662, 0.3301, 0.5871], ["Zn", 0.7033, 0.7609, 0.7008], ["Si", 0.8414, 0.3746, 0.6885], ["Zn", 0.7578, 0.362, 0.8073], ["N", 0.6528, 0.9738, 0.8683], ["Zn", 0.2805, 0.0377, 0.8606], ["O", 0.9622, 0.3149, 0.9208], ["O", 0.742, 0.3537, 0.6632], ["O", 0.6655, 0.8127, 0.5822], ["Si", 0.9838, 0.3204, 0.953], ["O", 0.0231, 0.027, 0.9638], ["O", 0.7451, 0.5861, 0.9679], ["O", 0.7461, 0.9568, 0.6851]]}, "structure_after_r2scan": {"lattice_angstrom": [[9.567, 5.524, 0.0], [-9.567, 5.524, 0.0], [0.0, 0.0, 51.299]], "sites_fractional": [["Ga", 0.9937, 0.4926, 0.55], ["Ga", 0.1668, 0.8334, 0.545], ["Ga", 0.0046, 0.0005, 0.5491], ["Ga", 0.1658, 0.3321, 0.5499], ["Ga", 0.3298, 0.6711, 0.5501], ["Ga", 0.3361, 0.1693, 0.548], ["Ga", 0.4986, 0.4976, 0.541], ["Ga", 0.6643, 0.8313, 0.5461], ["Ga", 0.5045, 0.0102, 0.5456], ["Ga", 0.6702, 0.3371, 0.5436], ["Ga", 0.836, 0.6677, 0.5459], ["Ga", 0.8318, 0.1643, 0.5468], ["N", 0.1625, 0.6613, 0.535], ["N", 0.3343, 0.0024, 0.5337], ["N", 0.1691, 0.1696, 0.5354], ["N", 0.3324, 0.503, 0.5363], ["N", 0.4983, 0.8365, 0.5355], ["N", 0.5006, 0.3339, 0.5326], ["N", 0.666, 0.6652, 0.5339], ["N", 0.834, 0.9966, 0.5346], ["N", 0.6704, 0.1701, 0.5329], ["N", 0.8367, 0.5024, 0.5337], ["N", 0.0003, 0.835, 0.5339], ["N", 0.0016, 0.3319, 0.5353], ["Ga", 0.1654, 0.6649, 0.4971], ["Ga", 0.3333, 0.0005, 0.4962], ["Ga", 0.1666, 0.167, 0.4973], ["Ga", 0.3303, 0.5, 0.4967], ["Ga", 0.4989, 0.8333, 0.4969], ["Ga", 0.4994, 0.3316, 0.4951], ["Ga", 0.6683, 0.6678, 0.4955], ["Ga", 0.8346, 0.0001, 0.4967], ["Ga", 0.6675, 0.1663, 0.4956], ["Ga", 0.8354, 0.5009, 0.4961], ["Ga", 0.0004, 0.8346, 0.4963], ["Ga", 0.0005, 0.3337, 0.4973], ["N", 0.0, 0.5, 0.4838], ["N", 0.1667, 0.8333, 0.4838], ["N", 0.0, 0.0, 0.4838], ["N", 0.1667, 0.3333, 0.4838], ["N", 0.3333, 0.6667, 0.4838], ["N", 0.3333, 0.1667, 0.4838], ["N", 0.5, 0.5, 0.4838], ["N", 0.6667, 0.8333, 0.4838], ["N", 0.5, 0.0, 0.4838], ["N", 0.6667, 0.3333, 0.4838], ["N", 0.8333, 0.6667, 0.4838], ["N", 0.8333, 0.1667, 0.4838], ["Ga", 0.0, 0.5, 0.4457], ["Ga", 0.1667, 0.8333, 0.4457], ["Ga", 0.0, 0.0, 0.4457], ["Ga", 0.1667, 0.3333, 0.4457], ["Ga", 0.3333, 0.6667, 0.4457], ["Ga", 0.3333, 0.1667, 0.4457], ["Ga", 0.5, 0.5, 0.4457], ["Ga", 0.6667, 0.8333, 0.4457], ["Ga", 0.5, 0.0, 0.4457], ["Ga", 0.6667, 0.3333, 0.4457], ["Ga", 0.8333, 0.6667, 0.4457], ["Ga", 0.8333, 0.1667, 0.4457], ["N", 0.1667, 0.6667, 0.4332], ["N", 0.3333, 1.0, 0.4332], ["N", 0.1667, 0.1667, 0.4332], ["N", 0.3333, 0.5, 0.4332], ["N", 0.5, 0.8333, 0.4332], ["N", 0.5, 0.3333, 0.4332], ["N", 0.6667, 0.6667, 0.4332], ["N", 0.8333, 1.0, 0.4332], ["N", 0.6667, 0.1667, 0.4332], ["N", 0.8333, 0.5, 0.4332], ["N", 0.0, 0.8333, 0.4332], ["N", 1.0, 0.3333, 0.4332], ["Ga", 0.1667, 0.6667, 0.3951], ["Ga", 0.3333, 1.0, 0.3951], ["Ga", 0.1667, 0.1667, 0.3951], ["Ga", 0.3333, 0.5, 0.3951], ["Ga", 0.5, 0.8333, 0.3951], ["Ga", 0.5, 0.3333, 0.3951], ["Ga", 0.6667, 0.6667, 0.3951], ["Ga", 0.8333, 1.0, 0.3951], ["Ga", 0.6667, 0.1667, 0.3951], ["Ga", 0.8333, 0.5, 0.3951], ["Ga", 0.0, 0.8333, 0.3951], ["Ga", 1.0, 0.3333, 0.3951], ["N", 0.0, 0.5, 0.3826], ["N", 0.1667, 0.8333, 0.3826], ["N", 0.0, 0.0, 0.3826], ["N", 0.1667, 0.3333, 0.3826], ["N", 0.3333, 0.6667, 0.3826], ["N", 0.3333, 0.1667, 0.3826], ["N", 0.5, 0.5, 0.3826], ["N", 0.6667, 0.8333, 0.3826], ["N", 0.5, 0.0, 0.3826], ["N", 0.6667, 0.3333, 0.3826], ["N", 0.8333, 0.6667, 0.3826], ["N", 0.8333, 0.1667, 0.3826], ["Ga", 0.0, 0.5, 0.3444], ["Ga", 0.1667, 0.8333, 0.3444], ["Ga", 0.0, 0.0, 0.3444], ["Ga", 0.1667, 0.3333, 0.3444], ["Ga", 0.3333, 0.6667, 0.3444], ["Ga", 0.3333, 0.1667, 0.3444], ["Ga", 0.5, 0.5, 0.3444], ["Ga", 0.6667, 0.8333, 0.3444], ["Ga", 0.5, 0.0, 0.3444], ["Ga", 0.6667, 0.3333, 0.3444], ["Ga", 0.8333, 0.6667, 0.3444], ["Ga", 0.8333, 0.1667, 0.3444], ["N", 0.1667, 0.6667, 0.332], ["N", 0.3333, 1.0, 0.332], ["N", 0.1667, 0.1667, 0.332], ["N", 0.3333, 0.5, 0.332], ["N", 0.5, 0.8333, 0.332], ["N", 0.5, 0.3333, 0.332], ["N", 0.6667, 0.6667, 0.332], ["N", 0.8333, 1.0, 0.332], ["N", 0.6667, 0.1667, 0.332], ["N", 0.8333, 0.5, 0.332], ["N", 0.0, 0.8333, 0.332], ["N", 1.0, 0.3333, 0.332], ["H", 0.3333, 1.0, 0.3121], ["H", 0.1667, 0.1667, 0.3121], ["H", 0.3333, 0.5, 0.3121], ["H", 0.5, 0.8333, 0.3121], ["H", 0.6667, 0.6667, 0.3121], ["H", 0.6667, 0.1667, 0.3121], ["H", 0.8333, 0.5, 0.3121], ["H", 0.0, 0.8333, 0.3121], ["H", 1.0, 0.3333, 0.3121], ["Ga", 0.9998, 0.4987, 0.0005], ["Ga", 0.1713, 0.8409, 0.999], ["Ga", 0.0007, 0.0008, 0.0003], ["Ga", 0.161, 0.3299, 0.0015], ["Ga", 0.3326, 0.6689, 0.9984], ["Ga", 0.3338, 0.1702, 0.9991], ["Ga", 0.4977, 0.5008, 0.0025], ["Ga", 0.6723, 0.8295, 0.9987], ["Ga", 0.5021, 0.9979, 1.0], ["Ga", 0.662, 0.3315, 0.9993], ["Ga", 0.8252, 0.6579, 0.0004], ["Ga", 0.8306, 0.1664, 0.0015], ["N", 0.1663, 0.6698, 0.0112], ["N", 0.3375, 0.0052, 0.0123], ["N", 0.1652, 0.1654, 0.0135], ["N", 0.3273, 0.4998, 0.0123], ["N", 0.5019, 0.8285, 0.0119], ["N", 0.4981, 0.3344, 0.0128], ["N", 0.6656, 0.6656, 0.0143], ["N", 0.8336, 0.0, 0.012], ["N", 0.6659, 0.1671, 0.013], ["N", 0.8329, 0.4958, 0.0123], ["N", 0.9966, 0.8299, 0.0108], ["N", 0.9978, 0.3332, 0.0137], ["Ga", 0.167, 0.6674, 0.0499], ["Ga", 0.3345, 0.0014, 0.0501], ["Ga", 0.1669, 0.1664, 0.0509], ["Ga", 0.3323, 0.5005, 0.0505], ["Ga", 0.5005, 0.8323, 0.0499], ["Ga", 0.4996, 0.3328, 0.0505], ["Ga", 0.6667, 0.6672, 0.0513], ["Ga", 0.8329, 0.9994, 0.0503], ["Ga", 0.6662, 0.1668, 0.0506], ["Ga", 0.8328, 0.4989, 0.0503], ["Ga", 0.9995, 0.8325, 0.0499], ["Ga", 0.9996, 0.3333, 0.0512], ["N", 0.0, 0.5, 0.0631], ["N", 0.1667, 0.8333, 0.0631], ["N", 0.0, 0.0, 0.0631], ["N", 0.1667, 0.3333, 0.0631], ["N", 0.3333, 0.6667, 0.0631], ["N", 0.3333, 0.1667, 0.0631], ["N", 0.5, 0.5, 0.0631], ["N", 0.6667, 0.8333, 0.0631], ["N", 0.5, 0.0, 0.0631], ["N", 0.6667, 0.3333, 0.0631], ["N", 0.8333, 0.6667, 0.0631], ["N", 0.8333, 0.1667, 0.0631], ["Ga", 0.0, 0.5, 0.1013], ["Ga", 0.1667, 0.8333, 0.1013], ["Ga", 0.0, 0.0, 0.1013], ["Ga", 0.1667, 0.3333, 0.1013], ["Ga", 0.3333, 0.6667, 0.1013], ["Ga", 0.3333, 0.1667, 0.1013], ["Ga", 0.5, 0.5, 0.1013], ["Ga", 0.6667, 0.8333, 0.1013], ["Ga", 0.5, 0.0, 0.1013], ["Ga", 0.6667, 0.3333, 0.1013], ["Ga", 0.8333, 0.6667, 0.1013], ["Ga", 0.8333, 0.1667, 0.1013], ["N", 0.1667, 0.6667, 0.1137], ["N", 0.3333, 1.0, 0.1137], ["N", 0.1667, 0.1667, 0.1137], ["N", 0.3333, 0.5, 0.1137], ["N", 0.5, 0.8333, 0.1137], ["N", 0.5, 0.3333, 0.1137], ["N", 0.6667, 0.6667, 0.1137], ["N", 0.8333, 1.0, 0.1137], ["N", 0.6667, 0.1667, 0.1137], ["N", 0.8333, 0.5, 0.1137], ["N", 0.0, 0.8333, 0.1137], ["N", 1.0, 0.3333, 0.1137], ["Ga", 0.1667, 0.6667, 0.1519], ["Ga", 0.3333, 1.0, 0.1519], ["Ga", 0.1667, 0.1667, 0.1519], ["Ga", 0.3333, 0.5, 0.1519], ["Ga", 0.5, 0.8333, 0.1519], ["Ga", 0.5, 0.3333, 0.1519], ["Ga", 0.6667, 0.6667, 0.1519], ["Ga", 0.8333, 1.0, 0.1519], ["Ga", 0.6667, 0.1667, 0.1519], ["Ga", 0.8333, 0.5, 0.1519], ["Ga", 0.0, 0.8333, 0.1519], ["Ga", 1.0, 0.3333, 0.1519], ["N", 0.0, 0.5, 0.1644], ["N", 0.1667, 0.8333, 0.1644], ["N", 0.0, 0.0, 0.1644], ["N", 0.1667, 0.3333, 0.1644], ["N", 0.3333, 0.6667, 0.1644], ["N", 0.3333, 0.1667, 0.1644], ["N", 0.5, 0.5, 0.1644], ["N", 0.6667, 0.8333, 0.1644], ["N", 0.5, 0.0, 0.1644], ["N", 0.6667, 0.3333, 0.1644], ["N", 0.8333, 0.6667, 0.1644], ["N", 0.8333, 0.1667, 0.1644], ["Ga", 0.0, 0.5, 0.2025], ["Ga", 0.1667, 0.8333, 0.2025], ["Ga", 0.0, 0.0, 0.2025], ["Ga", 0.1667, 0.3333, 0.2025], ["Ga", 0.3333, 0.6667, 0.2025], ["Ga", 0.3333, 0.1667, 0.2025], ["Ga", 0.5, 0.5, 0.2025], ["Ga", 0.6667, 0.8333, 0.2025], ["Ga", 0.5, 0.0, 0.2025], ["Ga", 0.6667, 0.3333, 0.2025], ["Ga", 0.8333, 0.6667, 0.2025], ["Ga", 0.8333, 0.1667, 0.2025], ["N", 0.1667, 0.6667, 0.215], ["N", 0.3333, 1.0, 0.215], ["N", 0.1667, 0.1667, 0.215], ["N", 0.3333, 0.5, 0.215], ["N", 0.5, 0.8333, 0.215], ["N", 0.5, 0.3333, 0.215], ["N", 0.6667, 0.6667, 0.215], ["N", 0.8333, 1.0, 0.215], ["N", 0.6667, 0.1667, 0.215], ["N", 0.8333, 0.5, 0.215], ["N", 0.0, 0.8333, 0.215], ["N", 1.0, 0.3333, 0.215], ["H", 0.3333, 1.0, 0.2349], ["H", 0.1667, 0.1667, 0.2349], ["H", 0.3333, 0.5, 0.2349], ["H", 0.5, 0.8333, 0.2349], ["H", 0.6667, 0.6667, 0.2349], ["H", 0.6667, 0.1667, 0.2349], ["H", 0.8333, 0.5, 0.2349], ["H", 0.0, 0.8333, 0.2349], ["H", 1.0, 0.3333, 0.2349], ["Zn", 0.7959, 0.9713, 0.8861], ["Zn", 0.3467, 0.4892, 0.8491], ["Zn", 0.0661, 0.6275, 0.7994], ["Zn", 0.2651, 0.1722, 0.6708], ["Si", 0.8229, 0.3072, 0.9037], ["O", 0.5579, 0.6412, 0.6712], ["O", 0.3958, 0.7488, 0.8234], ["N", 0.1541, 0.3647, 0.8584], ["N", 0.4698, 0.8013, 0.9168], ["Zn", 0.1823, 0.9147, 0.6445], ["O", 0.4142, 0.5198, 0.8134], ["O", 0.4901, 0.5264, 0.9667], ["O", 0.5694, 0.2294, 0.6227], ["Zn", 0.8725, 0.6956, 0.6493], ["Si", 0.6445, 0.633, 0.9528], ["O", 0.3558, 0.9252, 0.8739], ["O", 0.2964, 0.5231, 0.7092], ["N", 0.1743, 0.7172, 0.9243], ["Zn", 0.2897, 0.5024, 0.6064], ["Zn", 0.9681, 0.3036, 0.6012], ["O", 0.2311, 0.9805, 0.684], ["O", 0.8461, 0.2361, 0.6971], ["Si", 0.4695, 0.9246, 0.6508], ["O", 0.6163, 0.7398, 0.7322], ["N", 0.2776, 0.989, 0.8244], ["Zn", 0.3749, 0.6191, 0.6731], ["O", 0.7916, 0.9797, 0.7792], ["Zn", 0.1009, 0.605, 0.6479], ["O", 0.1015, 0.693, 0.8564], ["Si", 0.5824, 0.2423, 0.6541], ["N", 0.9431, 0.1998, 0.6354], ["Zn", 0.1896, 0.7703, 0.8887], ["Si", 0.1585, 0.1767, 0.9533], ["O", 0.2218, 0.5208, 0.6462], ["Zn", 0.8313, 0.9859, 0.5924], ["O", 0.8173, 0.1223, 0.8195], ["O", 0.5715, 0.8841, 0.634], ["O", 0.6556, 0.3334, 0.5792], ["Zn", 0.1212, 0.6474, 0.598], ["O", 0.0098, 0.756, 0.7311], ["Zn", 0.1845, 0.3158, 0.7184], ["Zn", 0.3516, 0.8829, 0.5953], ["Zn", 0.1003, 0.3283, 0.6577], ["Zn", 0.7002, 0.6822, 0.8469], ["Zn", 0.4183, 0.6366, 0.7364], ["O", 0.6844, 0.1605, 0.9122], ["Zn", 0.8109, 0.4871, 0.6008], ["O", 0.7892, 0.4293, 0.7131], ["Zn", 0.7159, 0.1215, 0.7883], ["O", 0.0062, 0.4986, 0.6806], ["N", 0.1316, 0.2229, 0.6862], ["Zn", 0.3148, 0.4692, 0.9499], ["O", 0.1927, 0.5392, 0.7984], ["Zn", 0.6371, 0.8149, 0.7666], ["Zn", 0.3748, 0.8406, 0.7727], ["Si", 0.9454, 0.6371, 0.8416], ["N", 0.5813, 0.0896, 0.6628], ["Zn", 0.1959, 0.1527, 0.5985], ["O", 0.9991, 0.4684, 0.9639], ["Si", 0.1398, 0.8423, 0.938], ["N", 0.8127, 0.4479, 0.9136], ["Zn", 0.0952, 0.9368, 0.8139], ["Zn", 0.6637, 0.4231, 0.9376], ["Zn", 0.1407, 0.5566, 0.7093], ["O", 0.9792, 0.7414, 0.8161], ["O", 0.3564, 0.9288, 0.6316], ["O", 0.6226, 0.2932, 0.9648], ["Si", 0.838, 0.9914, 0.8106], ["O", 0.9717, 0.7585, 0.9413], ["N", 0.9223, 0.953, 0.9051], ["Zn", 0.4591, 0.0964, 0.8127], ["O", 0.5069, 0.0238, 0.7812], ["N", 0.434, 0.7008, 0.7723], ["O", 0.2177, 0.8966, 0.9652], ["O", 0.6248, 0.2224, 0.8287], ["Zn", 0.6855, 0.8215, 0.6543], ["Zn", 0.285, 0.8262, 0.8374], ["O", 0.1682, 0.8318, 0.5808], ["Zn", 0.875, 0.8784, 0.9399], ["Zn", 0.0488, 0.8725, 0.6967], ["O", 0.8195, 0.1445, 0.582], ["O", 0.2522, 0.763, 0.7248], ["Zn", 0.141, 0.4585, 0.7651], ["N", 0.8633, 0.7539, 0.6851], ["Si", 0.095, 0.0424, 0.9026], ["O", 0.487, 0.5678, 0.6156], ["O", 0.5363, 0.9867, 0.9659], ["O", 0.7225, 0.5424, 0.6288], ["N", 0.0112, 0.998, 0.5866], ["Zn", 0.5781, 0.8629, 0.9475], ["N", 0.0483, 0.7275, 0.6319], ["Zn", 0.1546, 0.3834, 0.8958], ["O", 0.5195, 0.6365, 0.8639], ["N", 0.9336, 0.4927, 0.8246], ["Zn", 0.5255, 0.9598, 0.8942], ["N", 0.9695, 0.471, 0.5874], ["N", 0.7009, 0.8042, 0.962], ["O", 0.5176, 0.0472, 0.7212], ["O", 0.8358, 0.6643, 0.5817], ["O", 0.7382, 0.8428, 0.8244], ["Si", 0.3106, 0.6836, 0.9296], ["N", 0.0511, 0.5337, 0.744], ["N", 0.132, 0.3132, 0.9633], ["N", 0.3706, 0.1994, 0.5839], ["O", 0.325, 0.6617, 0.962], ["Si", 0.3648, 0.6221, 0.8019], ["N", 0.2894, 0.53, 0.9161], ["O", 0.1722, 0.776, 0.7733], ["O", 0.3936, 0.8138, 0.6747], ["Zn", 0.502, 0.7545, 0.6043], ["O", 0.305, 0.2055, 0.965], ["Zn", 0.7582, 0.1301, 0.6456], ["O", 0.1754, 0.9607, 0.9147], ["Zn", 0.9698, 0.5761, 0.9338], ["O", 0.474, 0.2933, 0.6639], ["O", 0.8257, 0.8452, 0.6298], ["N", 0.7272, 0.2884, 0.7717], ["Zn", 0.0153, 0.4112, 0.8467], ["Zn", 0.7646, 0.5801, 0.8952], ["O", 0.5097, 0.0536, 0.5818], ["Zn", 0.5783, 0.1562, 0.7507], ["Zn", 0.5462, 0.4945, 0.6466], ["Si", 0.517, 0.2019, 0.5927], ["Si", 0.1163, 0.7123, 0.7442], ["Zn", 0.0058, 0.8261, 0.5989], ["Zn", 0.8479, 0.6181, 0.7091], ["Zn", 0.5579, 0.8185, 0.8469], ["Zn", 0.6557, 0.061, 0.6981], ["Zn", 0.0847, 0.176, 0.7827], ["O", 0.845, 0.1905, 0.9649], ["N", 0.0216, 0.0643, 0.8124], ["Zn", 0.6522, 0.1553, 0.9488], ["Zn", 0.4975, 0.6341, 0.9031], ["N", 0.8175, 0.6252, 0.8604], ["O", 0.1585, 0.0943, 0.8731], ["O", 0.1616, 0.1858, 0.9213], ["Zn", 0.9353, 0.1045, 0.6874], ["Zn", 0.0984, 0.1845, 0.8445], ["Zn", 0.3508, 0.9248, 0.7025], ["Zn", 0.7142, 0.1507, 0.8509], ["N", 0.6329, 0.586, 0.921], ["Zn", 0.6935, 0.6694, 0.6041], ["N", 0.3205, 0.6854, 0.5876], ["Zn", 0.8603, 0.4045, 0.7486], ["Zn", 0.9803, 0.0425, 0.632], ["O", 0.1478, 0.2949, 0.7551], ["O", 0.8617, 0.3021, 0.8734], ["O", 0.171, 0.0843, 0.637], ["O", 0.1671, 0.3318, 0.5869], ["Zn", 0.7079, 0.7615, 0.7012], ["Si", 0.8453, 0.3766, 0.6885], ["Zn", 0.7648, 0.3659, 0.8075], ["N", 0.6585, 0.9776, 0.8678], ["Zn", 0.287, 0.0421, 0.8605], ["O", 0.9654, 0.3167, 0.9208], ["O", 0.7452, 0.3561, 0.6633], ["O", 0.6647, 0.8126, 0.5822], ["Si", 0.986, 0.322, 0.9528], ["O", 0.026, 0.0295, 0.9638], ["O", 0.7466, 0.5867, 0.9681], ["O", 0.7498, 0.9581, 0.6853]]}, "definitions": "The barrier for holes is the channel's valence edge less the insulator's, and that for electrons is the insulator's conduction edge less the channel's. By our own rule, the glass's valence edge passes over one filled level for every 20 anions, which in oxides usually puts it 0.2 to 0.7 eV under the highest, and with nitrogen can put it further. Its conduction edge passes over up to as many empty levels that are spread over fewer than ten atoms.", "run_times": ["r²SCAN and HSE06 on the channel's crystal (4 atoms): 11 s on 16 vCPUs (Intel Xeon).", "melt, quench and vibrations of the glass with PET-MAD, 6 runs (143 atoms): 1,059 to 3,430 s each on 4 vCPUs (AMD EPYC, Intel Xeon).", "r²SCAN relaxation of the glass in the DFT code, 6 runs (143 atoms): 361 to 1,495 s each on 16 vCPUs (Intel Xeon).", "levels of the glass in the DFT code, once with HSE06 and twice with dielectric-dependent PBE0, 6 runs (143 atoms): 1,026 to 1,611 s each on 16 vCPUs (Intel Xeon).", "melt and quench of the insulator on the channel with PET-MAD, 10 runs (329 atoms): 772 to 2,306 s each on 16 vCPUs (AMD EPYC, Intel Xeon).", "r²SCAN relaxation of the stack in the DFT code, 10 runs (419 atoms): 436 to 1,204 s each on 16 vCPUs (Intel Xeon)."]}